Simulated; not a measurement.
{"material": "amorphous P₀.₉Tb₀.₁O₂.₄ on GaN", "family": "amorphous insulators on GaN and silicon carbide", "design": {"channel": "GaN", "host": "P", "guest": "Tb", "share": 0.1, "nitrogen": 0}, "what": "one cell of amorphous P₀.₉Tb₀.₁O₂.₄", "formula": "Tb3O77P29", "method": "Quenched from the melt with the learned potential PET-MAD, which also gave the vibrations, and relaxed with its cell in r²SCAN (our DFT code). The gap with vibrations is from one snapshot, so its difference from the gap at rest is noisy. A gap is at Γ. It passes over one filled level for every 20 anions, and up to as many empty ones that are spread over fewer than ten atoms. The optical permittivity is from r²SCAN in VASP.", "check_against_measurements": {"summary": "Barriers for holes were compared with 18 photoemission values from three groups, mostly of simple oxides on GaN. A change of insulator within one group's values was 0.63 eV off, against 1.03 eV for predicting no change, but among the metal oxides alone it was hardly better than predicting no change. Barriers for electrons failed the same check (1.6 eV off, no better than no change), and oxynitrides, the interface's own dipole and the other properties are unchecked.", "properties": {"barrier for holes": {"bar": "missed, with an error in a change of 0.63 eV, where 0.5 was allowed and predicting no change gives 1.03", "least_change_taken_as_resolved": "0.65 eV"}}, "failed": {"barrier for electrons": "an error in a change of 1.63 eV, against a bar of 0.50 and 1.60 for predicting no change"}}, "known_limit": "Against 12 measured cases on GaN and SiC, ten of this method's conduction edges were within about 0.8 eV, as often high as low. MgO's was about 3 eV too low, and that of an oxide of Al and Ti 1.5 eV too high. So a change in the barrier for electrons between insulators was no better than predicting none. Where our DFT code holds a lanthanide's 4f shell in the core, it uses pslibrary's PAW files with an added f projector. That projector was set by agreement with VASP, so a repeat in VASP isn't wholly independent.", "caveats": ["The learned potential treated Tb as Y. DFT has Tb with its 4f shell in the core, so the edges leave out any 4f levels.", "By our own rule, a cell is partly crystallised if its cations' strongest Bragg peak is over half a perfect crystal's. Glassy ones have 0.15 to 0.4 of it, and some lie between.", "The hybrid's gaps of these glasses can miss those of real films by about 2 eV either way. Silica's is 9.9 eV against a measured 8.9 (Afanas'ev and Stesmans, 2000), and MgO's barriers on GaN are 2.3 eV for holes and 0.1 for electrons, against a measured 1.2 and 2.8 (Supardan and colleagues, 2019)."], "quench_ps": 14.4, "partly_crystallised": false, "density_g_cm3": 2.403, "optical_permittivity_zz": 2.148, "gap_ev": {"r2scan": 5.077, "hse06": 6.245, "dielectric_dependent_pbe0": 9.352, "dielectric_dependent_pbe0_with_vibrations": 8.815}, "cations": {"P": {"anions_around": 4.0, "median_bond_angstrom": 1.566}, "Tb": {"anions_around": 7.0, "median_bond_angstrom": 2.302}}, "largest_force_left_ev_angstrom": 0.086, "structure_from_learned_potential": {"lattice_angstrom": [[12.704, 0.0, 0.0], [0.0, 12.704, 0.0], [0.0, 0.0, 12.704]], "sites_fractional": [["P", 0.4223, 0.6253, 0.8557], ["O", 0.8035, 0.1267, 0.4412], ["P", 0.4087, 0.1683, 0.6058], ["O", 0.3725, 0.2876, 0.5831], ["O", 0.9236, 0.0954, 0.2899], ["O", 0.4852, 0.3247, 0.4315], ["O", 0.9072, 0.085, 0.0964], ["O", 0.1673, 0.8271, 0.8201], ["O", 0.6647, 0.38, 0.6409], ["P", 0.368, 0.5355, 0.382], ["O", 0.3263, 0.093, 0.622], ["O", 0.1308, 0.7498, 0.6353], ["O", 0.5649, 0.0585, 0.8334], ["O", 0.2517, 0.5613, 0.3436], ["P", 0.091, 0.8064, 0.7389], ["P", 0.4262, 0.7862, 0.6872], ["O", 0.4616, 0.3391, 0.1548], ["O", 0.0083, 0.3658, 0.8409], ["P", 0.8611, 0.1361, 0.1907], ["P", 0.369, 0.6336, 0.0882], ["O", 0.8132, 0.4857, 0.5543], ["O", 0.6585, 0.7986, 0.5115], ["O", 0.5311, 0.8529, 0.1465], ["O", 0.8108, 0.7042, 0.8066], ["O", 0.6928, 0.6292, 0.612], ["O", 0.3906, 0.675, 0.9791], ["O", 0.4856, 0.1437, 0.5053], ["P", 0.3747, 0.4152, 0.1778], ["O", 0.422, 0.7476, 0.8012], ["O", 0.9076, 0.0637, 0.6932], ["O", 0.5324, 0.5924, 0.8564], ["O", 0.8506, 0.3794, 0.7208], ["O", 0.0805, 0.7349, 0.1466], ["O", 0.9915, 0.0541, 0.4705], ["P", 0.7568, 0.8178, 0.7858], ["Tb", 0.5854, 0.2109, 0.1496], ["Tb", 0.7481, 0.792, 0.3314], ["O", 0.6352, 0.9313, 0.2994], ["O", 0.5451, 0.1698, 0.3184], ["O", 0.8891, 0.6502, 0.6345], ["O", 0.0219, 0.461, 0.6531], ["P", 0.6293, 0.7398, 0.6056], ["O", 0.3422, 0.4466, 0.4713], ["P", 0.8122, 0.346, 0.2353], ["O", 0.7789, 0.5152, 0.0666], ["O", 0.7451, 0.1355, 0.2071], ["O", 0.4266, 0.6931, 0.1765], ["O", 0.4302, 0.6193, 0.4271], ["O", 0.593, 0.7234, 0.2803], ["P", 0.2304, 0.7818, 0.5639], ["P", 0.8216, 0.5615, 0.1622], ["O", 0.3292, 0.5688, 0.8191], ["O", 0.9367, 0.9506, 0.8633], ["P", 0.5536, 0.731, 0.1696], ["P", 0.3604, 0.3259, 0.4637], ["O", 0.8407, 0.9401, 0.3891], ["O", 0.3248, 0.7375, 0.6317], ["P", 0.7753, 0.24, 0.4506], ["Tb", 0.8359, 0.9464, 0.0094], ["O", 0.6539, 0.2466, 0.4667], ["P", 0.6149, 0.9411, 0.1828], ["O", 0.811, 0.3145, 0.3621], ["O", 0.4163, 0.4753, 0.2868], ["P", 0.5946, 0.1173, 0.7253], ["O", 0.7355, 0.0808, 0.9442], ["O", 0.9344, 0.6178, 0.14], ["O", 0.5832, 0.2067, 0.9745], ["O", 0.4505, 0.8959, 0.6688], ["P", 0.9272, 0.9654, 0.7469], ["P", 0.9084, 0.6497, 0.7567], ["O", 0.8317, 0.8781, 0.7118], ["O", 0.2498, 0.6523, 0.1194], ["P", 0.5411, 0.2155, 0.4231], ["O", 0.6001, 0.6748, 0.0809], ["O", 0.4927, 0.1863, 0.6962], ["O", 0.3916, 0.5144, 0.094], ["P", 0.9727, 0.4248, 0.7505], ["P", 0.1743, 0.6561, 0.3707], ["O", 0.8219, 0.2911, 0.5509], ["P", 0.7774, 0.3849, 0.6259], ["P", 0.8018, 0.6074, 0.5542], ["P", 0.9545, 0.7409, 0.1489], ["O", 0.7276, 0.8639, 0.8867], ["O", 0.7686, 0.6277, 0.2424], ["O", 0.514, 0.7088, 0.6276], ["O", 0.0219, 0.8973, 0.693], ["P", 0.6426, 0.1366, 0.902], ["O", 0.0638, 0.6297, 0.3691], ["O", 0.0056, 0.7172, 0.7776], ["P", 0.9019, 0.0384, 0.4021], ["O", 0.6411, 0.0611, 0.6378], ["O", 0.9136, 0.7883, 0.2481], ["O", 0.9161, 0.5429, 0.8046], ["O", 0.7025, 0.3404, 0.1973], ["P", 0.1978, 0.7597, 0.1672], ["O", 0.8137, 0.6585, 0.4527], ["O", 0.2334, 0.8889, 0.5269], ["O", 0.6594, 0.7916, 0.7159], ["O", 0.296, 0.2609, 0.3964], ["O", 0.2123, 0.7452, 0.2921], ["O", 0.8921, 0.2627, 0.1909], ["O", 0.5661, 0.0414, 0.1411], ["O", 0.2223, 0.6907, 0.4798], ["O", 0.8663, 0.4529, 0.2356], ["O", 0.7191, 0.9087, 0.1282], ["O", 0.2641, 0.3878, 0.1834], ["O", 0.9224, 0.7968, 0.0498], ["O", 0.6668, 0.198, 0.7912], ["O", 0.2424, 0.8568, 0.1292]]}, "structure_after_r2scan": {"lattice_angstrom": [[11.775, -0.41, 0.044], [-0.41, 11.75, 0.272], [0.044, 0.272, 13.041]], "sites_fractional": [["P", 0.302, 0.5855, 0.8353], ["O", 0.8705, 0.0974, 0.4939], ["P", 0.4184, 0.1765, 0.6284], ["O", 0.4093, 0.3089, 0.5925], ["O", 0.9171, 0.0562, 0.3122], ["O", 0.532, 0.316, 0.4384], ["O", 0.9334, 0.0612, 0.1222], ["O", 0.242, 0.8806, 0.7804], ["O", 0.6707, 0.3732, 0.6281], ["P", 0.3945, 0.5515, 0.3613], ["O", 0.3129, 0.1087, 0.644], ["O", 0.189, 0.8638, 0.5891], ["O", 0.59, 0.0852, 0.8724], ["O", 0.2628, 0.5663, 0.368], ["P", 0.1552, 0.8852, 0.7036], ["P", 0.4386, 0.7722, 0.7192], ["O", 0.417, 0.3011, 0.1739], ["O", 0.0237, 0.393, 0.8521], ["P", 0.8679, 0.1053, 0.2076], ["P", 0.2983, 0.5931, 0.0709], ["O", 0.8401, 0.4901, 0.5472], ["O", 0.6047, 0.7629, 0.5036], ["O", 0.4948, 0.8502, 0.0783], ["O", 0.8518, 0.7497, 0.7671], ["O", 0.7218, 0.6344, 0.6183], ["O", 0.274, 0.6198, 0.9598], ["O", 0.5001, 0.1334, 0.5402], ["P", 0.3321, 0.3852, 0.195], ["O", 0.3894, 0.703, 0.8115], ["O", 0.9641, 0.1544, 0.7244], ["O", 0.3681, 0.4857, 0.8386], ["O", 0.8556, 0.4106, 0.7305], ["O", 0.0071, 0.6798, 0.1913], ["O", 0.9756, 0.9223, 0.4565], ["P", 0.7921, 0.8683, 0.7475], ["Tb", 0.584, 0.2203, 0.1724], ["Tb", 0.6617, 0.7551, 0.3247], ["O", 0.5917, 0.8997, 0.2443], ["O", 0.544, 0.1301, 0.3475], ["O", 0.9313, 0.6767, 0.6046], ["O", 0.0516, 0.4537, 0.6515], ["P", 0.6381, 0.7356, 0.6086], ["O", 0.4149, 0.4752, 0.4648], ["P", 0.8335, 0.3163, 0.286], ["O", 0.6795, 0.4305, 0.1427], ["O", 0.7425, 0.1023, 0.2031], ["O", 0.3851, 0.674, 0.122], ["O", 0.4692, 0.6556, 0.3615], ["O", 0.5937, 0.6909, 0.1672], ["P", 0.3052, 0.8303, 0.5392], ["P", 0.7471, 0.5117, 0.2049], ["O", 0.1972, 0.6067, 0.7806], ["O", 0.9794, 0.9835, 0.8583], ["P", 0.5189, 0.7189, 0.0789], ["P", 0.4042, 0.3407, 0.4733], ["O", 0.7623, 0.9278, 0.4035], ["O", 0.3544, 0.7464, 0.6241], ["P", 0.823, 0.212, 0.4892], ["Tb", 0.8535, 0.9608, 0.9935], ["O", 0.6923, 0.1986, 0.4804], ["P", 0.5833, 0.9391, 0.1328], ["O", 0.879, 0.2926, 0.4008], ["O", 0.4086, 0.4747, 0.2703], ["P", 0.6142, 0.1435, 0.7609], ["O", 0.7884, 0.1322, 0.9487], ["O", 0.8219, 0.6004, 0.1314], ["O", 0.6249, 0.2475, 0.0042], ["O", 0.4828, 0.8897, 0.7252], ["P", 0.9791, 0.036, 0.7515], ["P", 0.9565, 0.6944, 0.721], ["O", 0.8805, 0.9518, 0.6918], ["O", 0.1853, 0.6065, 0.1348], ["P", 0.5645, 0.1875, 0.4426], ["O", 0.5331, 0.6724, 0.9784], ["O", 0.4967, 0.19, 0.7248], ["O", 0.331, 0.4693, 0.0897], ["P", 0.9989, 0.4449, 0.7531], ["P", 0.1808, 0.6652, 0.3895], ["O", 0.8525, 0.2809, 0.5841], ["P", 0.7938, 0.3886, 0.6306], ["P", 0.8274, 0.6209, 0.5421], ["P", 0.8852, 0.7213, 0.1509], ["O", 0.7448, 0.8979, 0.8457], ["O", 0.7021, 0.5636, 0.2969], ["O", 0.5427, 0.6926, 0.6853], ["O", 0.0864, 0.9924, 0.6896], ["P", 0.6783, 0.1812, 0.9258], ["O", 0.0699, 0.6235, 0.4277], ["O", 0.056, 0.7822, 0.7235], ["P", 0.8797, 0.9785, 0.4132], ["O", 0.6732, 0.0858, 0.6825], ["O", 0.831, 0.7783, 0.236], ["O", 0.9655, 0.586, 0.7823], ["O", 0.7102, 0.2865, 0.2938], ["P", 0.1342, 0.7231, 0.1704], ["O", 0.8155, 0.6772, 0.4424], ["O", 0.3799, 0.9218, 0.4952], ["O", 0.7082, 0.839, 0.6576], ["O", 0.3154, 0.2811, 0.4169], ["O", 0.1856, 0.7362, 0.2831], ["O", 0.9071, 0.2425, 0.2191], ["O", 0.5316, 0.0527, 0.1186], ["O", 0.2586, 0.7418, 0.4592], ["O", 0.8618, 0.4414, 0.2526], ["O", 0.6931, 0.9301, 0.0722], ["O", 0.2162, 0.3623, 0.2315], ["O", 0.903, 0.7853, 0.0505], ["O", 0.683, 0.2484, 0.8131], ["O", 0.1601, 0.8226, 0.1037]]}, "run_times": ["r²SCAN and HSE06 on the channel's crystal in our DFT code (4 atoms): 11 s on 16 vCPUs (Intel Xeon).", "melt, quench and vibrations of the glass with PET-MAD, 6 runs (109 atoms): 828 to 916 s each on 4 vCPUs (Intel Xeon).", "r²SCAN relaxation of the glass in our DFT code, 6 runs (109 atoms): 423 to 2,492 s each on 16 vCPUs (Intel Xeon).", "levels of the glass in our DFT code, once with HSE06 and twice with dielectric-dependent PBE0, 6 runs (109 atoms): 399 to 533 s each on 16 vCPUs (Intel Xeon).", "melt and quench of the insulator on the channel with PET-MAD, 10 runs (286 atoms): 1,171 to 1,795 s each on 16 vCPUs (AMD EPYC).", "r²SCAN relaxation of the stack in our DFT code, 10 runs (376 atoms): 745 to 2,177 s each on 16 vCPUs (Intel Xeon)."]}